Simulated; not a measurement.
{"material": "amorphous SiO₂/largely crystalline HfO₂ with an oxide layer of 75% Sc and 25% C", "family": "dipole layers between amorphous silica and largely crystalline hafnia", "design": {"dopant": "Sc", "codopant": "C", "share": 25}, "added_cations_1e14_per_cm2": {"C": 1.81, "Sc": 5.44}, "method": "Learned potentials made this structure. NEP89 quenched the two films, and PET-MAD relaxed them, and then, with every mass set to 25 u, melted the middle of the stack at 5000 K, held it at 3200 K for 4.5 ps, cooled it to 1400 K in 9 ps and then to 100 K, and relaxed it. r²SCAN at 500 eV (PAW, Γ point, dipole correction) then relaxed it for up to 12 steps, towards 0.12 eV/Å. Atoms tagged 0 stayed where the potentials put them, and those tagged 2 moved as one body. The undoped stacks' and crystalline oxides' values were calculated beforehand in the DFT code, with the same PAW files. A threshold shift is the vacuum step of a blank, which is the same stack with a layer of HfO₂, less this stack's. In trials with C alone, no chain of bonds joined the silica to the hafnia in 12 of 16 cells. The shift of such a cell is that of two separate faces with the oxide between them, and not of a bonded gate stack. About half of the carbon was free CO₂.", "check_against_measurements": "This method missed its check: for six elements, differences between mean shifts were 0.32 V off, where 0.25 was allowed and predicting no change gives 0.44. That supports a large change's direction, and not its size. The other quantities are unchecked. No measured shift was compared for C. Measured with Sc alone, in other stacks: −0.05 V for a whole film of its oxide, with fixed charge taken out (Adachi et al., ECS Transactions 11(4), 157, 2007).", "limits": "There is no silicon channel, gate metal or fixed charge, and the layer was put at the interface by hand. The potentials have no explicit long-range electrostatics. PET-MAD's energies favour large dipoles more than r²SCAN's do, so it probably exaggerates differences between layers. The slab's free faces can set its gap. The melt's height is fixed by an assumed volume for each oxide, which the added thickness mostly repeats.", "note": "This is one small glass. Its step scatters from glass to glass by 0.6 to 1.2 V, depending on the layer, so only the mean of many is a prediction. A state's shares are as the DFT code divides it among the atoms, and another division would give other shares.", "zero_of_the_shifts": "The blank only adds HfO₂ to HfO₂, which should shift nothing, yet its vacuum step lies 0.26 ± 0.05 V from that of the stack with no layer, for an unknown cause. So the zero of these shifts is unsure by about that much, and those from the blank were mostly more negative than the measured ones. This layer's mean shift is negative from the blank and positive from the stack with no layer, so the calculation doesn't show which way it moves a threshold.", "threshold_shift_of_all_cells_V": {"mean": -0.112, "standard_error": 0.085, "cells": 128, "mean_from_the_stack_with_no_layer": 0.152}, "r2SCAN": {"vacuum_step_hafnia_less_silica_eV": -3.768, "slab_gap_eV": 2.561, "highest_filled_state_shares": {"O": 0.93, "Si": 0.04, "Hf": 0.0, "C": 0.0, "Sc": 0.02}, "lowest_empty_state_shares": {"O": 0.39, "Si": 0.0, "Hf": 0.61, "C": 0.0, "Sc": 0.0}, "threshold_shift_V": 2.249, "largest_force_left_eV_per_angstrom": 0.043, "dopants": {"C": {"effective_coordination_number": 2.95, "oxygen_bond_angstrom": 1.281, "share_of_its_oxygens_on_Si": 0.0, "share_of_its_oxygens_on_Hf": 0.33}, "Sc": {"effective_coordination_number": 4.44, "oxygen_bond_angstrom": 2.039, "share_of_its_oxygens_on_Si": 0.52, "share_of_its_oxygens_on_Hf": 0.26}}, "Si_O_Si_bridges": 40, "oxygens_on_one_Si": 15, "O_O_bonds": 0}, "structure_from_the_learned_potentials": {"cell_angstrom": [10.5, 10.5, 29.0], "elements": "O Si O Si O O O Si O O Si Si O O Si Si O Si O Si O O O O O O Si O O Si Si O Si O O O O O O O O O Si O Si Si Si Si O O O O O O O O Si Si O O O O Si Si O O Si O O O O Si O O Hf O Hf O O O O O O O Hf Hf O Hf O O O O O O O O O O O Hf O Hf O O O Hf Hf O Hf O Hf O O O O Hf O O O O O Hf Hf Hf O Hf O Hf O O O O O Hf Hf O Hf Hf Hf O Hf O Hf O O O O O O C Sc Sc Sc O O O C Sc O O Sc O O O Sc", "tags": "100110101110011100010110001110011100100000011001011110001000101100111110121121111111111222122111222222212111222122212121222111112221211222211122111111111111111111111", "positions_angstrom": [[8.757, 0.132, 13.122], [8.084, 5.656, 6.492], [2.458, 1.23, 7.688], [1.225, 1.099, 12.059], [4.315, 6.206, 9.776], [4.621, 7.228, 5.397], [2.515, 3.088, 9.712], [8.967, 0.831, 7.076], [3.45, 4.677, 11.728], [4.867, 6.661, 12.312], [2.308, 3.667, 11.192], [7.81, 8.662, 6.693], [7.625, 8.585, 8.326], [7.918, 6.83, 10.346], [4.796, 5.54, 11.151], [5.686, 0.257, 10.326], [8.011, 5.58, 8.12], [2.859, 3.557, 5.659], [8.404, 7.239, 6.165], [0.891, 6.101, 11.684], [5.014, 1.647, 7.134], [9.966, 6.766, 11.725], [8.023, 2.663, 13.306], [6.356, 9.006, 6.061], [0.539, 3.223, 7.856], [4.599, 8.04, 7.86], [4.846, 3.826, 15.006], [9.786, 1.714, 15.117], [7.023, 10.276, 11.076], [5.016, 5.669, 5.811], [3.93, 6.607, 8.286], [4.487, 0.237, 11.382], [1.244, 7.383, 9.116], [0.93, 4.511, 11.247], [9.648, 1.973, 6.127], [4.716, 5.544, 7.389], [1.021, 0.651, 10.505], [10.43, 6.488, 8.844], [6.643, 5.344, 5.727], [5.637, 10.237, 8.65], [2.336, 6.854, 8.044], [2.965, 3.714, 7.27], [6.07, 1.26, 8.282], [5.985, 4.499, 11.14], [8.324, 9.739, 11.84], [10.417, 3.417, 6.338], [4.815, 8.59, 6.331], [8.385, 6.844, 11.921], [9.85, 0.458, 8.37], [9.496, 9.612, 10.692], [5.58, 0.059, 14.346], [2.407, 2.29, 12.103], [1.752, 7.006, 10.614], [3.967, 4.629, 5.064], [7.546, 1.38, 7.634], [0.984, 8.976, 8.936], [10.022, 2.758, 16.326], [3.644, 0.997, 6.546], [3.87, 9.921, 6.116], [9.304, 4.615, 6.107], [5.089, 9.716, 16.364], [1.226, 3.705, 5.355], [8.596, 6.915, 8.907], [9.187, 1.641, 13.558], [8.76, 9.914, 6.288], [3.258, 1.998, 5.299], [0.07, 10.175, 9.598], [8.781, 3.803, 16.464], [5.942, 1.834, 9.791], [10.278, 4.777, 18.448], [8.008, 8.305, 12.491], [2.073, 2.758, 8.222], [1.607, 5.18, 19.996], [3.259, 9.067, 22.114], [8.418, 3.795, 18.459], [8.464, 7.688, 20.303], [1.507, 7.953, 22.4], [3.238, 4.946, 18.017], [3.651, 9.911, 18.919], [8.477, 7.25, 15.683], [1.414, 2.507, 20.182], [2.826, 7.64, 15.01], [5.008, 2.036, 20.172], [8.428, 5.201, 19.994], [3.11, 1.074, 19.817], [3.298, 6.257, 19.819], [1.842, 0.014, 13.082], [10.257, 0.04, 23.503], [8.506, 4.137, 23.929], [5.005, 4.137, 23.936], [1.611, 7.668, 20.302], [8.509, 1.332, 23.878], [1.509, 9.391, 23.926], [5.027, 7.629, 20.11], [6.799, 2.399, 18.364], [6.736, 4.936, 18.005], [10.256, 9.067, 22.113], [8.506, 9.389, 23.928], [5.006, 6.58, 23.879], [3.258, 5.287, 23.505], [10.254, 1.29, 21.918], [3.259, 0.036, 23.505], [1.504, 6.581, 23.872], [8.535, 2.483, 20.255], [1.503, 1.333, 23.875], [10.231, 1.303, 19.802], [10.302, 6.296, 19.828], [4.999, 4.997, 19.919], [6.757, 0.038, 23.505], [3.259, 3.817, 22.114], [8.505, 2.702, 22.403], [6.963, 7.504, 18.202], [6.753, 3.818, 22.115], [3.259, 1.29, 21.923], [5.007, 9.388, 23.932], [1.601, 3.788, 18.374], [6.752, 6.541, 21.923], [9.917, 2.093, 17.944], [6.754, 9.069, 22.113], [3.198, 2.394, 18.373], [10.256, 6.54, 21.918], [8.506, 7.953, 22.402], [6.755, 5.286, 23.507], [1.67, 8.916, 18.512], [5.211, 6.987, 16.584], [8.438, 8.834, 18.578], [3.503, 10.493, 14.982], [5.096, 8.604, 18.039], [1.51, 4.139, 23.928], [3.258, 6.54, 21.921], [5.01, 1.331, 23.881], [8.754, 10.459, 19.735], [8.508, 6.578, 23.872], [5.004, 3.492, 18.394], [6.706, 6.239, 19.805], [10.258, 3.815, 22.113], [5.007, 7.95, 22.404], [1.508, 2.702, 22.401], [10.258, 5.287, 23.502], [1.256, 10.5, 19.694], [6.899, 1.082, 19.817], [6.493, 9.922, 18.815], [5.006, 2.7, 22.405], [6.755, 1.292, 21.921], [10.159, 8.524, 14.97], [3.629, 4.94, 14.966], [3.164, 7.525, 18.148], [4.89, 3.19, 16.473], [1.01, 3.378, 16.478], [9.176, 8.335, 15.72], [1.652, 9.266, 14.862], [3.35, 6.33, 13.474], [6.95, 6.041, 16.18], [10.457, 1.927, 12.587], [1.456, 9.628, 16.768], [4.837, 2.817, 13.749], [4.759, 10.24, 15.233], [4.014, 1.009, 13.119], [10.308, 7.855, 18.471], [1.503, 6.256, 13.132], [6.819, 4.102, 12.881], [8.817, 9.232, 16.618], [6.199, 4.758, 14.837], [7.884, 5.703, 12.878], [3.389, 6.358, 16.403]]}, "structure_after_r2SCAN": {"cell_angstrom": [10.5, 10.5, 29.0], "elements": "O Si O Si O O O Si O O Si Si O O Si Si O Si O Si O O O O O O Si O O Si Si O Si O O O O O O O O O Si O Si Si Si Si O O O O O O O O Si Si O O O O Si Si O O Si O O O O Si O O Hf O Hf O O O O O O O Hf Hf O Hf O O O O O O O O O O O Hf O Hf O O O Hf Hf O Hf O Hf O O O O Hf O O O O O Hf Hf Hf O Hf O Hf O O O O O Hf Hf O Hf Hf Hf O Hf O Hf O O O O O O C Sc Sc Sc O O O C Sc O O Sc O O O Sc", "tags": "100110101110011100010110001110011100100000011001011110001000101100111110121121111111111222122111222222212111222122212121222111112221211222211122111111111111111111111", "positions_angstrom": [[8.794, 0.017, 13.112], [8.084, 5.656, 6.492], [2.458, 1.23, 7.688], [1.27, 1.064, 12.005], [4.318, 6.191, 9.773], [4.621, 7.228, 5.397], [2.512, 3.103, 9.715], [8.967, 0.831, 7.076], [3.521, 4.658, 11.712], [5.055, 6.562, 12.251], [2.346, 3.665, 11.2], [7.81, 8.662, 6.693], [7.625, 8.585, 8.326], [7.958, 6.799, 10.331], [4.886, 5.466, 11.075], [5.708, 0.211, 10.299], [8.011, 5.58, 8.12], [2.859, 3.557, 5.659], [8.404, 7.239, 6.165], [0.939, 6.124, 11.696], [5.014, 1.647, 7.134], [10.0, 6.747, 11.761], [8.074, 2.554, 13.349], [6.356, 9.006, 6.061], [0.539, 3.223, 7.856], [4.599, 8.04, 7.86], [4.92, 3.742, 14.858], [9.914, 1.526, 15.048], [7.033, 10.233, 11.077], [5.016, 5.669, 5.811], [3.93, 6.607, 8.286], [4.49, 0.143, 11.344], [1.243, 7.385, 9.102], [0.981, 4.515, 11.336], [9.648, 1.973, 6.127], [4.716, 5.544, 7.389], [1.06, 0.631, 10.461], [10.43, 6.488, 8.844], [6.643, 5.344, 5.727], [5.637, 10.237, 8.65], [2.336, 6.854, 8.044], [2.965, 3.714, 7.27], [6.07, 1.26, 8.282], [6.042, 4.394, 11.027], [8.33, 9.661, 11.813], [10.417, 3.417, 6.338], [4.815, 8.59, 6.331], [8.412, 6.781, 11.895], [9.85, 0.458, 8.37], [9.518, 9.58, 10.683], [5.619, -0.042, 14.261], [2.434, 2.27, 12.094], [1.766, 7.007, 10.596], [3.967, 4.629, 5.064], [7.546, 1.38, 7.634], [0.984, 8.976, 8.936], [10.177, 2.609, 16.2], [3.644, 0.997, 6.546], [3.87, 9.921, 6.116], [9.304, 4.615, 6.107], [5.151, 9.586, 16.271], [1.226, 3.705, 5.355], [8.615, 6.914, 8.883], [9.236, 1.515, 13.515], [8.76, 9.914, 6.288], [3.258, 1.998, 5.299], [0.07, 10.166, 9.578], [8.929, 3.642, 16.351], [5.959, 1.798, 9.811], [10.399, 4.612, 18.325], [8.005, 8.231, 12.473], [2.073, 2.758, 8.222], [1.726, 4.979, 19.877], [3.382, 8.828, 21.977], [8.536, 3.612, 18.318], [8.582, 7.489, 20.166], [1.63, 7.714, 22.263], [3.341, 4.78, 17.893], [3.767, 9.721, 18.807], [8.639, 7.047, 15.547], [1.54, 2.316, 20.065], [2.995, 7.616, 14.957], [5.136, 1.83, 20.048], [8.536, 5.003, 19.858], [3.236, 0.886, 19.675], [3.408, 6.06, 19.671], [1.905, -0.024, 13.024], [10.381, -0.199, 23.365], [8.629, 3.898, 23.792], [5.128, 3.898, 23.799], [1.719, 7.461, 20.181], [8.632, 1.092, 23.74], [1.632, 9.152, 23.789], [5.147, 7.419, 19.986], [6.918, 2.211, 18.22], [6.848, 4.749, 17.869], [10.38, 8.828, 21.976], [8.629, 9.15, 23.791], [5.13, 6.341, 23.742], [3.382, 5.048, 23.368], [10.377, 1.051, 21.781], [3.382, -0.203, 23.368], [1.627, 6.342, 23.734], [8.66, 2.286, 20.123], [1.626, 1.094, 23.738], [10.362, 1.113, 19.661], [10.419, 6.107, 19.689], [5.113, 4.799, 19.776], [6.88, -0.201, 23.368], [3.383, 3.578, 21.977], [8.628, 2.462, 22.266], [7.091, 7.306, 18.05], [6.876, 3.579, 21.978], [3.382, 1.051, 21.786], [5.131, 9.149, 23.795], [1.723, 3.599, 18.248], [6.875, 6.302, 21.786], [10.1, 1.951, 17.828], [6.878, 8.83, 21.976], [3.32, 2.213, 18.243], [10.38, 6.3, 21.781], [8.629, 7.714, 22.265], [6.879, 5.047, 23.37], [1.773, 8.744, 18.384], [5.288, 6.813, 16.503], [8.556, 8.642, 18.424], [3.555, 10.462, 14.964], [5.198, 8.435, 17.895], [1.633, 3.9, 23.791], [3.381, 6.301, 21.784], [5.134, 1.092, 23.744], [8.886, 10.287, 19.538], [8.631, 6.339, 23.735], [5.123, 3.315, 18.228], [6.817, 6.043, 19.648], [10.381, 3.576, 21.976], [5.13, 7.711, 22.266], [1.632, 2.462, 22.264], [10.381, 5.048, 23.364], [1.384, 10.318, 19.584], [7.024, 0.891, 19.662], [6.612, 9.717, 18.702], [5.129, 2.461, 22.268], [6.879, 1.053, 21.784], [10.298, 8.364, 14.858], [3.716, 4.864, 14.818], [3.254, 7.356, 18.031], [4.957, 3.075, 16.322], [1.157, 3.246, 16.34], [9.309, 8.147, 15.587], [1.758, 9.192, 14.761], [3.487, 6.334, 13.357], [7.042, 5.919, 16.056], [10.476, 1.844, 12.528], [1.516, 9.519, 16.69], [4.916, 2.735, 13.613], [4.808, 10.159, 15.158], [4.033, 0.946, 13.041], [10.427, 7.665, 18.347], [1.613, 6.36, 13.112], [6.906, 3.985, 12.753], [8.911, 9.037, 16.482], [6.282, 4.65, 14.733], [7.937, 5.6, 12.821], [3.438, 6.232, 16.268]]}, "run_times": ["melt and quench of 2 cells with the learned potential PET-MAD, 64 runs (165 atoms): 2,082 to 5,912 s each on 4 vCPUs (AMD EPYC, Intel Xeon).", "r²SCAN relaxation, 128 runs (165 atoms): 123 to 1,053 s each on 16 vCPUs (AMD EPYC, Intel Xeon).", "HSE06 single point, 4 runs (165 atoms): 531 to 640 s each on 16 vCPUs (AMD EPYC, Intel Xeon)."]}